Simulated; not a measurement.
{"formula": "Ca5P3", "space_group": "I4/mcm", "property": "relaxed structure and formation energy", "method": {"name": "r²SCAN+rVV10", "program": "dft", "known_error": "On compounds with a large volume per atom in our tests, it missed measured formation enthalpies by 0.06 eV per atom and volumes by 1.7% on average. Its competing phases and elements may have used any of our builds. Put on one zero, their energies agreed within 0.13 meV per atom in nine of ten, but about one magnetic run in fifty ended in another state."}, "notes": ["A learned potential took the relaxation's first steps, and DFT finished it. No distortion of lower symmetry was looked for, except any that an order of spins or orbitals brings, so the crystal may be unstable against one.", "A label such as Ca1 counts that element's sites, in the structure's order.", "The formation energy is relative to fcc Ca and black P (measured enthalpies usually start from red P or else from white P, which lies higher).", "Its gap is called direct or indirect in the zone of the magnetic cell, which is twice as large as the crystal's primitive cell and folds its bands.", "r²SCAN+rVV10 can choose the wrong magnetic order, or give one to a crystal that really has none."], "values": {"formation_energy_eV_per_atom": -1.227, "energy_above_hull_meV_per_atom": 53, "cohesive_energy_eV_per_atom": 3.94, "band_gap_eV": 0.75, "gap_is_direct": false, "least_direct_gap_eV": 0.81, "density_g_per_cm3": 2.47, "volume_Å3_per_atom": 24.67, "magnetic_order": "antiferromagnetic", "kind_of_order_is_decided_in_this_method": true, "net_moment_μB_per_formula_unit": 0.0, "dimensions_of_bonding": 3, "is_polar": false, "nearest_neighbours_Å": {"Ca–P": 2.76}, "neighbours": {"Ca1": "6 P (4 at 2.94 and 2 at 3.26 Å) [CaP₆ octahedron, uneven bonds]", "Ca2": "5 P (1 at 2.76, 2 at 3.01 and 2 at 3.29 Å)", "P1": "10 Ca (2 at 3.26 and 8 at 3.29 Å)", "P2": "8 Ca (2 at 2.76, 2 at 2.94 and 4 at 3.01 Å)"}, "shortest_distances_of_other_pairs_Å": {"Ca–Ca": 3.4}, "lowest_mixture_of_other_formulas": [{"formula": "Ca3P2", "space_group": "C2/m", "share_of_atoms": 0.938, "formation_energy_eV_per_atom": -1.333, "structure_is_from": "OQMD"}, {"formula": "Ca", "share_of_atoms": 0.062}], "energy_above_that_mixture_meV_per_atom": 22}, "structure": {"cell": {"a": 7.776, "c": 13.055}, "sites": [["Ca", "4c", 0, 0, 0], ["Ca", "16l", 0.1546, 0.6546, 0.1379], ["P", "4a", 0, 0, 0.25], ["P", "8h", 0.3451, 0.8451, 0]], "relaxed_in": "r²SCAN+rVV10", "before_relaxation": {"source": "a calculated one from the Open Quantum Materials Database", "space_group": "I4/mcm", "cell": {"a": 7.791, "c": 13.187}, "sites": [["Ca", "4c", 0, 0, 0], ["Ca", "16l", 0.1567, 0.6567, 0.1378], ["P", "4a", 0, 0, 0.25], ["P", "8h", 0.3464, 0.8464, 0]]}}, "notes_on_the_results": {"notes": ["The hull is built from a list of measured and predicted phases of these elements, in the same method. Most of those were relaxed by a learned potential and then loosely by DFT, which in a few left the potential's cell as it was. Unlike the crystal, the competing phases and elements weren't searched for opposed orders of spins that no one atom holds, which could lower some of them.", "Through its 6 P, Ca1 shares faces with 8 Ca, and corners with 22 Ca (Ca–P–Ca 116 to 180°). Through its 5 P, Ca2 shares faces with 3 Ca, edges with 7 Ca, and corners with 16 Ca (Ca–P–Ca 70 to 145°).", "The crystal lies 53 meV per atom above another structure of this formula, one built by analogy with a form of Ca₅As₃, in space group P6_3/mcm. That structure has a formation energy of −1.280 eV per atom and 24.5 Å³ per atom, and is listed with 16 atoms in its primitive cell. On its own mesh of k-points, that structure's gap is zero in r²SCAN+rVV10 (a full calculation may find another magnetic order, and a gap that differs by about 1 eV).", "Each spin is spread over several atoms or lies between them. The spin density's absolute value adds up to 0.90 μB per formula unit, and the moments within atomic spheres, without their signs, to 0.16. The state that counts as parallel spins has a net moment of 1.00 μB per formula unit."]}, "run_times": {"relaxation_and_ground_state": ["The learned potential PET-MAD, first guess at the structure, which DFT may not use (16 atoms): 11 s on 4 vCPUs (Intel Xeon).", "r²SCAN+rVV10 single point, 8 runs (16 atoms): from 8 s (32 k-points, light settings) to 62 s (32 k-points, spin-polarised, light settings) on 4 vCPUs (Intel Xeon), summing to 3.5 min.", "r²SCAN+rVV10 single point, 5 runs (spin-polarised): from 4 s to 14 s (both of those: 32 atoms, 16 k-points, light settings) on 16 vCPUs, summing to 34 s.", "r²SCAN+rVV10 relaxation, 5 runs (16 atoms): from 4 s (75 k-points, 4 steps) to 6 s (75 k-points, spin-polarised, 5 steps) on 16 vCPUs (AMD EPYC), summing to 24 s.", "r²SCAN+rVV10 single point, 21 runs (spin-polarised): from 13 s (16 atoms, 16 k-points, light settings) to 4.0 min (32 atoms, 64 k-points) on 4 vCPUs (Intel Xeon), summing to 26 min.", "r²SCAN+rVV10 single point with band energies, 2 runs (32 atoms, 64 k-points, spin-polarised): 85 s (bands at 27 k-points) and 89 s (bands at 58 k-points) on 16 vCPUs (Intel Xeon).", "Together these used 3.0 vCPU-hours."]}}